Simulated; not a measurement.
{"formula": "LiBa2GeH", "space_group": "P2_1/m", "property": "Bader charges", "method": {"name": "r²SCAN+rVV10, with Bader's analysis of the density", "program": "our DFT code", "known_error": "In our tests on over 100 crystals, our DFT code's and VASP's mean charges of an element differed by 0.01 e in the median, and by about 0.3 e at most, in perchlorates, where our DFT code's match a calculation with all the electrons."}, "notes": ["Sites are numbered by element in the order of the structure's list, and are given only where an element's atoms differ by 0.05 e or more.", "A Bader charge is not an oxidation state: in a salt it's usually smaller, and in an alloy it also counts how the atoms share the space.", "Our own script averages the atoms' charges, and gives any maximum of the density on a bond between two like atoms of a non-metal or metalloid to those atoms."], "caution": "The crystal's structure or ground state is in some doubt; see the notes after the results.", "values": {"mean_charges_e": {"Li": 0.85, "Ba": 1.13, "Ge": -2.3, "H": -0.81}, "charges_of_unlike_sites_e": {"Ba1": 1.1, "Ba2": 1.16}, "mean_basin_volumes_Å3": {"Li": 4.0, "Ba": 30.8, "Ge": 47.0, "H": 16.1}}, "structure": {"cell": {"a": 7.224, "b": 4.776, "c": 7.978, "beta": 110.84}, "sites": [["Li", "2e", 0.0686, 0.25, 0.1741], ["Ba", "2e", 0.6531, 0.25, 0.8715], ["Ba", "2e", 0.759, 0.25, 0.4375], ["Ge", "2e", 0.1386, 0.25, 0.8269], ["H", "2e", 0.3472, 0.25, 0.3668]], "relaxed_in": "r²SCAN+rVV10", "starting_structure": "a calculated one from the Alexandria database"}, "ground_state": {"method": "r²SCAN+rVV10", "program": "our DFT code", "energy_above_hull_meV_per_atom": 49, "magnetic_order": "none"}, "notes_on_the_results": {"notes": ["The remaining notes are on the crystal's structure and ground state.", "The crystal's relaxation moved far from the starting structure.", "In r²SCAN+rVV10, a gap as narrow as this crystal's is often half the real one, or less."]}, "run_times": {"this_property": ["Our DFT code, r²SCAN+rVV10 single point with Bader charges (10 atoms, 150 k-points): 12 s on 16 vCPUs (Intel Xeon)."]}}